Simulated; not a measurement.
{"formula": "Ti3PdN", "space_group": "Imma", "property": "electric field gradients and quadrupole couplings", "method": {"name": "r²SCAN", "program": "dft", "known_error": "In our tests on 74 crystals, 83 quadrupole couplings of various elements lay typically 10% from the measured ones, and within 25% four times in five, though small ones can be far off."}, "notes": ["The gradients are for atoms at rest. Vzz is the tensor's principal value of largest size. A coupling is the size of eQVzz/h, for the isotope's tabulated quadrupole moment Q (Stone, IAEA, INDC(NDS)-0833, 2021). A site's number counts its element's sites in the structure's order."], "caution": "Some of these results are doubtful; see the notes after them.", "structure": {"cell": {"a": 5.808, "b": 8.149, "c": 5.778}, "sites": [["Ti", "4e", 0, 0.25, 0.0584], ["Ti", "8g", 0.25, 0.5312, 0.25], ["Pd", "4e", 0, 0.25, 0.5025], ["N", "4a", 0, 0, 0]], "relaxed_in": "r²SCAN", "starting_structure": "a calculated one from the Alexandria database"}, "values": {"sites": {"Ti1": {"Vzz_1e21_V_per_m2": -6.74, "asymmetry": 0.01, "isotope": "49Ti", "quadrupole_coupling_size_MHz": 40.2, "highest_NQR_line_MHz": 8.62}, "Ti2": {"Vzz_1e21_V_per_m2": -7.2, "asymmetry": 0.16, "isotope": "49Ti", "quadrupole_coupling_size_MHz": 43.0, "highest_NQR_line_MHz": 9.19}, "Pd": {"Vzz_1e21_V_per_m2": null}, "N": {"Vzz_1e21_V_per_m2": -0.18, "asymmetry": 0.62, "Vzz_axis": "at 47° to its shortest bond (to Ti)", "isotope": "14N", "quadrupole_coupling_size_MHz": 0.088, "highest_NQR_line_MHz": 0.08}}}, "ground_state": {"method": "r²SCAN", "program": "dft", "energy_above_hull_meV_per_atom": 0, "magnetic_order": "none"}, "notes_on_the_results": {"notes": ["In 10²¹ V/m², Vzz comes out as +2.76 (asymmetry 0.87) at Pd. That isn't given as a value, since it's what is left of large parts that cancel, on which our codes have disagreed.", "By Löwdin's projections, N's p orbital along the axis of Vzz holds 1.44 electrons, and the two across it 1.43 each on average. These counts move charge from anions to cations, so they compare only between sites with like neighbours, and to about 0.03 electron. In our tests an imbalance of under 0.2 electron followed the gradient poorly.", "At Ti1 and Ti2, a coarser mesh of k-points may change the gradient by up to a quarter, or by 0.04 × 10²¹ V/m² where it is small.", "Where the asymmetry is near 1, Vzz's sign and axis say little."]}, "run_times": {"this_property": ["r²SCAN single point with electric field gradients, 2 runs (10 atoms): 13 s (11×11×11 k-mesh) and 20 s (14×14×14 k-mesh) on 16 vCPUs (AMD EPYC).", "r²SCAN single point (10 atoms, 9×9×9 k-mesh): 35 s on 4 vCPUs (AMD EPYC).", "Together these used 11 vCPU-minutes."]}}